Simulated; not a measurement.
{"fragment": "CH", "formula": "CH", "face": "NiSi(111)", "about": "Part of a network of reactions for the thermal atomic layer deposition of NiSi on itself. The slab was cut from the crystal at rev-vdW-DF2's lattice (a = 5.156, b = 3.364, c = 5.600 Å), and is 8.2 Å thick, with its lowest 57% of atoms held and Ni and Si outermost. In rev-vdW-DF2 it had the lowest surface energy, by only 1 to 3%, of 39 endings of 9 low-index faces that aren't polar, each in its smallest cell, at chemical potentials midway between those of the film's equilibria with its two neighbouring solids. In rev-vdW-DF2's tests of this slab with Cl, CO and an adatom, a finer k-mesh than the energies' moved an energy of adsorption by up to 0.01 eV (0.8%), a wider cell (where the site was the same) by 0.009 eV (0.7%), and more held layers by 0.03 eV (2.3%), where the percentages are of those energies' mean size.", "method": "Plane-wave PAW DFT. rev-vdW-DF2 made the structures and vibrations, from starts that learned potentials proposed, and r²SCAN+rVV10, optB88-vdW and RPBE are single points on those structures. optB88-vdW is close kin to rev-vdW-DF2, so their agreement shows little, and RPBE has no dispersion, so it binds large fragments too weakly. A star marks what is adsorbed. Each fragment is alone in its cell on a clean face, where a film that grows is crowded and rough. Energies are electronic, with no zero-point energy unless they say so. The slab is Ni42Si48, with its lowest 51 atoms held, in a cell of 1.16 nm² by 22.5 Å, with a dipole correction. Its k-mesh is 2×2 shifted for structures and 3×3 shifted for energies, which are extrapolated from a Gaussian smearing of 0.2 eV. Each energy had a search for lower electronic states. rev-vdW-DF2's also tested for a magnet, and the other methods have spin only where it found one. Free molecules and solids were relaxed in rev-vdW-DF2 too, in cells and meshes of their own, and each method has one cutoff for them and the slab. Atoms count as bonded within 1.22 times the sum of their covalent radii plus 0.1 Å, and hollows of different stacking aren't told apart. Wavenumbers are with the slab held still, so by the reduced mass the stretch of a bond to one of its atoms is too low, by up to about half where that atom is much the lighter.", "search": "The learned potential PET-MAD relaxed 32 starts, which were made by docking it at random sites. It then tried 16 changes to the lowest. Another learned potential relaxed 48 more starts. DFT relaxed 3 of the proposed structures.", "known_errors": ["Against 9 binding energies of H, O and small molecules on Ru, Rh and Ir, derived from measurements, the mean absolute error was 0.33 eV (29% of the mean size) in rev-vdW-DF2, 0.49 (43%) in r²SCAN+rVV10, 0.33 (29%) in optB88-vdW and 0.29 (25%) in RPBE. In rev-vdW-DF2, all of them were too strong. RPBE's error is mostly that of NH₃ and two alkanes, which it binds too weakly or not at all. In rev-vdW-DF2, 7 differences between them of over 0.2 eV (0.61 on average) were 25% off, and 100% had the right sign. So rev-vdW-DF2 missed our pass mark (0.2 eV and 25%, with differences under 50% off and 85% right in sign). Trends between faces are barely tested. No measured case had a halogen, a precursor or a large ligand, or was on Mo or a compound.", "A random 75 early fragments were searched again, about three times as hard and from another seed. In rev-vdW-DF2 that found a state over 0.1 eV lower (3% of a mean formation energy) in 6 of them, by at most 0.8 eV. The larger ones among them had had about 50 to 65 starts on PET-MAD, where later ones have 112."], "formation_energy_eV": {"reaction": "CH4(g) → CH* + 1.5 H2(g)", "rev-vdW-DF2": 0.94, "r²SCAN+rVV10": 0.95, "optB88-vdW": 0.96, "RPBE": 1.3, "range": "0.36 eV, 35% of their mean size (0.02 eV without RPBE)", "signs": "agree"}, "in_rev-vdW-DF2": {"bonded": "C to 1 Ni and 3 Si", "bonds_to_the_slab_Å": {"C1–Si(s)": [1.97, 1.98, 1.99], "C1–Ni(s)": [2.3]}, "own_bonds_Å": {"C1–H2": 1.1}, "bader_charge_e": -1.69, "bader_charges_e": {"C1": -1.76, "H2": 0.07}, "work_function_eV": {"clean": 4.92, "with_it": 4.78}, "d_band_centre_of_the_bonded_atoms_when_clean_eV": -1.9, "largest_move_of_a_slab_atom_Å": 0.25, "wavenumbers_cm-1": "376 402 511 812 864 3003", "poses_and_their_eV_above_it_on_the_structures_mesh": [["C to 1 Ni and 3 Si", 0.0], ["C to 1 Ni and 2 Si", 0.25], ["C to 3 Si", 0.28]], "structure_Å": "C1 0.00 0.00 0.48; H2 -0.10 -0.02 1.57; Si(s) -1.01 -1.40 -0.50; Ni(s) -1.88 0.87 -0.51; Si(s) 0.22 1.80 -0.34; Si(s) 1.76 -0.47 -0.27"}, "run_times": ["a search for a fragment's poses with the learned potential PET-MAD (92 atoms): 188 s on 16 vCPUs (AMD EPYC).", "relaxations with a learned potential, and not DFT (92 atoms): 4 s on one shared H100.", "rev-vdW-DF2 relaxation of a slab, 4 runs (90 to 92 atoms): 40 to 77 s each on 16 vCPUs (AMD EPYC).", "rev-vdW-DF2 single point on a slab, with a search for lower electronic states, 3 runs (90 to 92 atoms): 17 to 251 s each on 16 vCPUs (AMD EPYC).", "r²SCAN+rVV10 single point on a slab, with a search for lower electronic states, 2 runs (90 to 92 atoms): 106 to 230 s each on 16 vCPUs (AMD EPYC).", "optB88-vdW single point on a slab, with a search for lower electronic states, 2 runs (90 to 92 atoms): 37 to 65 s each on 16 vCPUs (AMD EPYC).", "RPBE single point on a slab, with a search for lower electronic states, 2 runs (90 to 92 atoms): 27 to 48 s each on 16 vCPUs (AMD EPYC).", "rev-vdW-DF2 force constants of an adsorbate by finite differences in the DFT code (92 atoms): 219 s on 16 vCPUs (AMD EPYC)."]}